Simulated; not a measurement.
{"formula": "HgMnF6", "space_group": "R-3", "property": "effective masses", "method": {"name": "r²SCAN+U without spin–orbit coupling or phonons, as the bare bands' conductivity masses, averaged over each edge's carriers at 300 K", "program": "The DFT code and BoltzTraP2 26.3.1"}, "notes": ["A carrier's mass is the harmonic mean over directions.", "The distance to the next band is the least at one k-point, among the states within 0.1 eV of the edge.", "A density-of-states mass is that of one band with both spins which would hold as many carriers.", "Spin–orbit coupling on its heavy atoms can change the masses markedly.", "The moments are held in their order, which a real crystal may have lost at 300 K. Another order, even of nearly the same energy, can halve or double a heavy mass.", "These masses can depend strongly on the U, and with the same U two codes differed by a quarter in one of our tests. Real carriers in such a crystal may hop as small polarons, which are left out.", "Coordinates of k are in the reciprocal axes of the conventional cell.", "The remaining notes are on the crystal's structure and ground state.", "In our tests on five chlorides and bromides, the gap in r²SCAN with a U was up to 1.5 eV too narrow. We have tested no fluoride, whose gap may be several eV too narrow.", "r²SCAN+U can choose the wrong magnetic order, or give one to a crystal that really has none."], "caution": "Some of these results are doubtful; see the notes after them.", "values": {"electron_mass_mₑ": 2.0, "electron_masses_by_direction_mₑ": {"in the ab plane": 2.4, "along c": 1.5}, "electron_density_of_states_mass_mₑ": 2.8, "effective_density_of_conduction_states_at_300_K_per_cm3": 1.1e+20, "conduction_bottom_at": "zone-boundary point k = (0, 0.5, 1)", "distance_to_the_next_conduction_band_of_its_spin_eV": 0.62, "distance_to_the_conduction_bottom_of_the_other_spin_eV": 0.57, "hole_mass_mₑ": 6.0, "hole_masses_by_direction_mₑ": {"in the ab plane": 6.5, "along c": 5.3}, "hole_density_of_states_mass_mₑ": 9.1, "effective_density_of_valence_states_at_300_K_per_cm3": 6.9e+20, "valence_top_at": "Γ", "distance_to_the_next_valence_band_of_its_spin_eV": 0.0, "distance_to_the_valence_top_of_the_other_spin_eV": 0.08}, "structure": {"cell": {"a": 5.084, "c": 14.238}, "sites": [["Hg", "3a", 0, 0, 0], ["Mn", "3b", 0, 0, 0.5], ["F", "18f", -0.0193, 0.2806, 0.5738]], "relaxed_in": "r²SCAN+U (U = 1.7 eV on Mn)", "starting_structure": "a calculated one, made by putting other elements into a structure from the Materials Project or the Crystallography Open Database and relaxing it with the learned potential PET-OMat"}, "ground_state": {"method": "r²SCAN+U", "program": "dft", "energy_above_hull_meV_per_atom": 0, "magnetic_order": "ferromagnetic"}, "notes_on_the_results": {"notes": ["Two bands of one spin meet at the valence top, to within 5 meV.", "HSE06 puts the valence top at zone-boundary point k = (0, 0.5, 1), so the holes' masses may differ from these."], "on_the_method": {"known_error": "We have no test on magnets or on bands as narrow as its holes', whose masses depend strongly on the functional and the U, and whose real carriers often hop as small polarons."}}, "run_times": {"this_property": ["r²SCAN+U single point with band energies, 5 runs (8 atoms, 8×8×8 k-mesh, spin-polarised): from 10 s (bands at 264 k-points) to 16 s (bands at 320 k-points) on 16 vCPUs (AMD EPYC), summing to 67 s.", "BoltzTraP2, band interpolation and Boltzmann transport (8 atoms, 6 bands, 602 irreducible k-points): 11 s on 4 vCPUs (AMD EPYC).", "Together these used 19 vCPU-minutes."]}}